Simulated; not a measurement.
{"formula": "Hf15SiO32", "space_group": "P1", "property": "effective masses", "method": {"name": "r²SCAN without spin–orbit coupling or phonons, as the bare bands' conductivity masses, averaged over each edge's carriers at 300 K", "program": "The DFT code and BoltzTraP2 26.3.1", "known_error": "We have no test on bands as narrow as its holes', whose masses depend strongly on the functional, and whose real carriers often hop as small polarons, while in our tests the electrons' masses of 12 semiconductors were 8% off HSE06's."}, "notes": ["A carrier's mass is the harmonic mean over directions.", "The distance to the next band is the least at one k-point, among the states within 0.1 eV of the edge.", "The calculated cell is nearly 4 copies of a smaller one. That folds the bands, so the next band can be the same one, brought from another wavevector.", "The remaining notes are on the crystal's structure and ground state.", "The gap in r²SCAN is typically 20 to 30% too narrow, by our tests."], "values": {"electron_mass_mₑ": 2.7, "electron_masses_by_direction_mₑ": {"at 8° from the normal to the ab plane": 1.6, "at 8° from [1−10]": 3.2, "at 11° from [110]": 6.7}, "electron_density_of_states_mass_mₑ": 3.0, "effective_density_of_conduction_states_at_300_K_per_cm3": 1.3e+20, "distance_to_the_next_conduction_band_eV": 0.04, "hole_mass_mₑ": 5.3, "hole_masses_by_direction_mₑ": {"at 10° from [110]": 3.5, "at 11° from [1−10]": 4.1, "at 2° from the normal to the ab plane": 28}, "hole_density_of_states_mass_mₑ": 5.6, "effective_density_of_valence_states_at_300_K_per_cm3": 3.3e+20, "distance_to_the_next_valence_band_eV": 0.07}, "structure": {"cell": {"a": 7.356, "b": 7.421, "c": 10.188, "alpha": 84.07, "beta": 82.78, "gamma": 87.62}, "sites": [["Hf", "1a", 0, 0, 0], ["Hf", "1a", -0.0006, 0.0098, 0.5007], ["Hf", "1a", 0.1646, 0.2599, 0.2255], ["Hf", "1a", 0.2062, 0.7185, 0.2236], ["Hf", "1a", 0.2141, 0.7154, 0.7201], ["Hf", "1a", 0.4454, 0.0586, 0.5087], ["Hf", "1a", 0.4576, 0.0509, 0.9974], ["Hf", "1a", 0.4913, 0.5154, 0.4988], ["Hf", "1a", 0.5007, 0.5086, 0.0012], ["Hf", "1a", 0.6674, 0.7605, 0.7286], ["Hf", "1a", 0.6682, 0.7609, 0.2277], ["Hf", "1a", 0.7041, 0.2176, 0.229], ["Hf", "1a", 0.7268, 0.2248, 0.7305], ["Hf", "1a", 0.962, 0.5488, 0.5027], ["Hf", "1a", 0.962, 0.5395, 0.9955], ["Si", "1a", 0.1577, 0.2461, 0.7464], ["O", "1a", 0.0075, 0.2843, 0.609], ["O", "1a", 0.049, 0.8039, 0.3862], ["O", "1a", 0.0609, 0.7846, 0.8911], ["O", "1a", 0.1051, 0.4745, 0.3293], ["O", "1a", 0.1157, 0.4488, 0.814], ["O", "1a", 0.1955, 0.9807, 0.6357], ["O", "1a", 0.1987, 0.9925, 0.1304], ["O", "1a", 0.2229, 0.5163, 0.084], ["O", "1a", 0.2234, 0.5736, 0.5607], ["O", "1a", 0.2428, 0.1093, 0.3911], ["O", "1a", 0.2459, 0.1166, 0.8811], ["O", "1a", 0.3737, 0.2655, 0.6462], ["O", "1a", 0.4224, 0.6547, 0.3251], ["O", "1a", 0.4227, 0.6527, 0.8322], ["O", "1a", 0.4414, 0.2481, 0.1382], ["O", "1a", 0.4709, 0.7755, 0.0837], ["O", "1a", 0.4828, 0.7824, 0.5898], ["O", "1a", 0.5519, 0.2968, 0.3998], ["O", "1a", 0.5676, 0.2931, 0.8959], ["O", "1a", 0.6005, 0.975, 0.3344], ["O", "1a", 0.6185, 0.974, 0.8332], ["O", "1a", 0.6974, 0.4808, 0.6335], ["O", "1a", 0.7011, 0.4907, 0.1359], ["O", "1a", 0.7207, 0.0497, 0.5872], ["O", "1a", 0.7249, 0.0194, 0.0874], ["O", "1a", 0.7443, 0.613, 0.3932], ["O", "1a", 0.7503, 0.6016, 0.889], ["O", "1a", 0.9171, 0.167, 0.3364], ["O", "1a", 0.9313, 0.7555, 0.635], ["O", "1a", 0.9439, 0.152, 0.8278], ["O", "1a", 0.943, 0.7442, 0.133], ["O", "1a", 0.9701, 0.2688, 0.086]], "relaxed_in": "r²SCAN", "starting_structure": "a calculated one from the Open Quantum Materials Database"}, "ground_state": {"method": "r²SCAN", "program": "dft", "energy_above_hull_meV_per_atom": 52, "magnetic_order": "none"}, "run_times": {"this_property": ["r²SCAN single point with band energies, 5 runs (48 atoms, 18 k-points): from 61 s (bands at 56 k-points) to 6.9 min (bands at 320 k-points) on 16 vCPUs (AMD EPYC), summing to 22 min.", "BoltzTraP2, band interpolation and Boltzmann transport (48 atoms, 10 bands, 579 irreducible k-points): 6 s on 4 vCPUs (AMD EPYC).", "Together these used 5.9 vCPU-hours."]}}